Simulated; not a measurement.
{"formula": "V2O3(SeO4)2", "space_group": "C2/c", "property": "point defect", "of": {"defect": "interstitial O"}, "method": {"name": "r²SCAN supercell at one k-point, searched from several starting structures in PBEsol, corrected for its size, and set against HSE06's band edges", "program": "VASP 6.6.1, with our DFT code for the band edges and the permittivity, and pydefect 0.10.1 for the correction"}, "notes": ["Charges from +2 to −2 were calculated, in a supercell of 90 atoms whose images lie 9.8 Å apart. There, at one mean-value k-point, away from Γ, VASP relaxed 20 defect structures with PBEsol, and then, with r²SCAN, the best at each charge that the defect held. A relaxation stops, often at its first step in the second functional, once it is predicted to gain under 4 meV more in the first or 8 meV in the second, and that gain is counted. One that runs out of steps may have up to 50 meV left. The size correction (after Kumagai and Oba) uses a static permittivity of 7.6 to 17.9 by axis.", "The remaining notes are on the crystal's structure and ground state.", "In our tests on thirteen oxides of pentavalent V, the gap in r²SCAN was from 13% narrower than the measured one to 30% wider, and more often wider."], "caution": "Some of these results are doubtful; see the notes after them.", "values": {"host_band_gap_eV": 3.74, "stable_charges": [2, 1, 0], "further_charges_may_be_stable": true, "transition_levels": [{"charges": "+2/+1", "above_valence_band_eV": 1.82, "below_conduction_band_eV": 1.92}, {"charges": "+1/0", "above_valence_band_eV": 1.86, "below_conduction_band_eV": 1.87}], "formation_energy_with_fermi_level_at_valence_band_top_eV": {"+2": -2.66, "+1": -0.84, "0": 1.02}, "formation_energy_with_fermi_level_in_mid_gap_eV": 1.02, "growth_for_these_energies": {"chemical_potentials_from_elements_at_0_K_eV": {"O": 0.0}, "in_equilibrium_with": ["the phases into which the crystal would decompose, in its place"]}, "unpaired_electrons": {"+2": 2, "+1": 1, "0": 2}, "capture_of_a_carrier": {"charge_before": 1, "captures": "electron", "zero_phonon_line_eV": 1.87, "relaxation_energy_eV": 1.19, "mean_phonon_energy_meV": null, "huang_rhys_factor": null, "classical_barrier_to_nonradiative_capture_eV": null, "emission_peak_if_radiative_eV": 0.69, "emission_width_at_300_K_eV": 0.64}}, "structure": {"cell": {"a": 15.398, "b": 5.567, "c": 9.815, "beta": 111.54}, "sites": [["V", "8f", 0.1214, 0.0863, 0.2933], ["Se", "8f", 0.1467, 0.3647, 0.5995], ["O", "4e", 0, 0.1123, 0.25], ["O", "8f", 0.0909, 0.4059, 0.1254], ["O", "8f", 0.0956, 0.1095, 0.6181], ["O", "8f", 0.1474, 0.3634, 0.4306], ["O", "8f", 0.1514, 0.1157, 0.9113], ["O", "8f", 0.2445, 0.151, 0.2805]], "relaxed_in": "r²SCAN", "starting_structure": "a calculated one from the Materials Project"}, "ground_state": {"method": "r²SCAN", "program": "our DFT code", "energy_above_hull_meV_per_atom": 28, "magnetic_order": "none"}, "notes_on_the_results": {"notes": ["Aligned by the mean electrostatic potential, HSE06's valence-band top lies 0.77 eV below r²SCAN's, and its conduction-band bottom 0.55 eV above r²SCAN's, whose gap is 2.41 eV with the supercell's settings. Unless it is said below, a deep level stays put while those edges move, so its depth changes by that edge's shift.", "At a charge of −1, with one unpaired electron and 48% of the atoms' spin on one V, it has 1 O at 1.39 Å. At a charge of 0, with two unpaired electrons and 93% of the atoms' spin on two O, it has 1 O at 1.21 Å, and one O atom has moved 1.4 Å towards it. At a charge of +1, with one unpaired electron and 78% of the atoms' spin on two O, it has 1 O at 1.31 Å. At a charge of +2, with two unpaired electrons and 93% of the atoms' spin on two O, it has 1 O at 1.22 Å.", "At a charge of −2 it or the atoms near it can rearrange, but the best such structure that was found misses being stable by 0.69 eV where it comes nearest: it has 1 O at 1.29 Å, and 2 O atoms have moved 0.6 to 0.7 Å away from it.", "By these energies the crystal can't form from O₂ at 1000 K and 1 bar (−1.10 eV for O), so, of the growths that its competing phases allow, the one that needs the least of that gas is taken, whether or not it is the best. These energies put the crystal 24 meV per atom above its competing phases of other formulas, which is within the functional's error, so it is taken as level with them, which narrows the chemical potentials' range or fixes them.", "At a charge of +1 the defect can capture an electron from the conduction-band bottom, which frees 1.87 eV. The atoms then rearrange, by 11.8 amu^½ Å in mass-weighted distance, and give 1.19 eV to phonons, so the emission peaks at 0.69 eV. Of that relaxation, 0.21 eV is the correction for the cell's size, mostly for the ions' polarisation beyond it. The motion and its forces are only those within the cell. An atom moves by 1.5 Å or more, so that distance is too long if a like site lies nearer. By the forces that set off that motion, the phonons' mean energy is 43 meV, and so the Huang–Rhys factor is 28. That makes the band 0.53 eV wide at half its height in the cold, and 0.64 eV at 300 K. The two states' parabolas cross 0.10 eV up, which is the classical barrier to capture without light. Any error in HSE06's gap passes into these energies. One pair of parabolas doesn't describe so long a move, so the phonons' energy, the Huang–Rhys factor and the barrier can't be trusted. The electron is taken from its band's edge, though by this method it first traps itself in this crystal, by 0.50 eV, which would lower the zero-phonon line by as much. In our tests in GaN, this method's emission peaks were 0.15 to 0.9 eV too low.", "At a charge of −1, but for the move of the conduction-band bottom to HSE06's, electrons are bound hardly more deeply than in the perfect crystal, if at all, and may lie on the host. So that charge isn't counted. Whether a charge more negative than 0 is stable isn't known, since that turns on an energy that this method can't give.", "These numbers aren't settled, and are only for information. With the Fermi level at the valence-band top, the formation energy came out at 4.52 eV at a charge of −1 and 8.94 eV at −2. Counted from the valence-band top, the runs put the level (0/−1) at 3.50 eV.", "With the Fermi level less than 1.33 eV above the valence-band top its energy is below zero, so it would form until it had pushed the Fermi level back.", "The charge +1 is stable by only 0.02 eV, which is within this method's error, so it may not be stable at all. Each charge's spin was chosen at a k-point that splits degenerate levels, and in PBEsol unless another came close there, so a higher one may be the true one. Only its likeliest places were calculated, so a lower one may have been missed. Only the nearest neighbours are listed, so longer bonds may be left out. In such a compound of V, HSE06's gap may be too wide as well as too narrow, and the levels' depths err with it. The edges' error also passes into the formation energies of charged states, and of those with a shallow or localised carrier."], "on_the_method": {"known_error": "This sort of defect wasn't checked systematically, but donors' levels deeper than 0.1 eV were 0.4 eV from measured ones on average, and anion vacancies' 0.6 eV; formation energies were 0.5 eV off for Schottky and Frenkel pairs, nearly all in halides, and a like calculation of neutral oxygen vacancies was 0.8 eV off."}}, "run_times": {"this_property": ["Our DFT code, r²SCAN single point (30 atoms, 30 k-points): 16 s on 4 vCPUs (Intel Xeon Platinum 8488C).", "Our DFT code, HSE06 single point with band energies (30 atoms, 30 k-points, bands at 2 k-points): 4.3 min on 16 vCPUs (AMD EPYC).", "Our DFT code, r²SCAN single point with band energies (30 atoms, 60 k-points, bands at 4 k-points): 10 s on 16 vCPUs (AMD EPYC).", "Our DFT code, r²SCAN DFPT Γ-point phonons, permittivity and Born charges with their ground state (30 atoms, 36 k-points, further k-points of its own for the field's response): 6 s on one H100 GPU.", "pydefect, finite-size charge corrections, 18 runs: 2 to 4 s each on 4 vCPUs, summing to 51 s.", "Its runs, timed or not, include those on the perfect crystal, and any on an element, but not those behind its hull of competing phases."]}}